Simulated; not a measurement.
{"formula": "CeNiScSe3", "space_group": "Cmcm", "property": "Bader charges", "method": {"name": "r²SCAN, with Bader's analysis of the density", "program": "our DFT code", "known_error": "In our tests on over 100 crystals, our DFT code's and VASP's mean charges of an element differed by 0.01 e in the median, and by about 0.3 e at most, in perchlorates, where our DFT code's match a calculation with all the electrons."}, "notes": ["A Bader charge is not an oxidation state: in a salt it's usually smaller, and in an alloy it also counts how the atoms share the space.", "Our own script averages the atoms' charges, and gives any maximum of the density on a bond between two like atoms of a non-metal or metalloid to those atoms.", "Electrons between the atoms, as in an electride, count as an atom's unless the density has a maximum there.", "The remaining notes are on the crystal's structure and ground state.", "r²SCAN leaves the 4f electron of trivalent Ce at the Fermi level, which can make an insulator a metal. A partly filled 4f shell has several states in r²SCAN, and a calculation can end in one that is up to 0.1 eV per atom above the lowest.", "r²SCAN can give a metal moments that are too large, or that the real one lacks, and can choose the wrong order."], "caution": "The crystal's structure or ground state is in some doubt; see the notes after the results.", "values": {"mean_charges_e": {"Ce": 1.72, "Ni": 0.1, "Sc": 1.73, "Se": -1.18}, "mean_basin_volumes_Å3": {"Ce": 20.6, "Ni": 13.6, "Sc": 10.8, "Se": 27.0}}, "structure": {"cell": {"a": 3.921, "b": 12.902, "c": 9.959}, "sites": [["Ce", "4c", 0, 0.2513, 0.25], ["Ni", "4c", 0, 0.5282, 0.25], ["Sc", "4a", 0, 0, 0], ["Se", "4c", 0, 0.9236, 0.25], ["Se", "8f", 0, 0.3585, 0.5623]], "relaxed_in": "r²SCAN", "starting_structure": "a calculated one from the Open Quantum Materials Database"}, "ground_state": {"method": "r²SCAN", "program": "our DFT code", "energy_above_hull_meV_per_atom": 88, "magnetic_order": "ferromagnetic", "kind_of_order_is_decided_in_this_method": false}, "notes_on_the_results": {"notes": ["The remaining notes are on the crystal's structure and ground state.", "The magnetic order is undecided, since the lowest states are too close to rank with confidence.", "A distortion to a lower symmetry shifts atoms by up to 0.02 Å, which is averaged out in the structure that is given.", "The ground state's bands, in r²SCAN, touch or overlap only slightly, and that functional can close a real gap."]}, "run_times": {"this_property": ["Our DFT code, r²SCAN single point with Bader charges (24 atoms, 180 k-points, spin-polarised): 7.3 min on 16 vCPUs (Intel Xeon)."]}}